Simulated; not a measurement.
{"formula": "BaCuMnS3", "space_group": "Cmcm", "property": "magnetocrystalline anisotropy and orbital moments", "method": {"name": "r²SCAN with spin–orbit coupling, in the projected form, by second variation, summed by tetrahedra, without the spins' canting", "program": "dft", "known_error": "On 20 ferromagnetic metals in our tests, given their measured structures and orders, it had the measured easy direction for 16 and the anisotropy constant within a factor of two for 10, but another order can reverse its sign. r²SCAN has no unique form for spins that can tilt. On 60 random magnets with small cells, in the DFT code but with smearing, older PAW data and coarser k-meshes, the spin–orbit part in its multicollinear form, which we trust less, differed from the projected form's by a median of 21%, and had the other sign for 6."}, "notes": ["The anisotropy field is 2K/M, the magnetic hardness is √(K/μ₀M²), and the bound on the energy product is for a coercivity as large as that field.", "The anisotropy is for 0 K, and includes the dipolar energy. We haven't tested the orbital moments against measurements.", "An element's sites are numbered as they come in the structure.", "The remaining notes are on the crystal's structure and ground state.", "Without a U, r²SCAN can turn an insulating sulfide or selenide with moments into a metal, as r²SCAN did GaV₄S₈ in our tests, though most such metals had no gap in HSE06 either.", "r²SCAN can give a metal moments that are too large, or that the real one lacks, and can choose the wrong order."], "structure": {"cell": {"a": 3.878, "b": 13.329, "c": 9.568}, "sites": [["Ba", "4c", 0, 0.2534, 0.25], ["Cu", "4c", 0, 0.535, 0.25], ["Mn", "4a", 0, 0, 0], ["S", "4c", 0, 0.9433, 0.25], ["S", "8f", 0, 0.3749, 0.5473]], "relaxed_in": "r²SCAN", "starting_structure": "a calculated one from the Open Quantum Materials Database"}, "values": {"anisotropy_constant_MJ_per_m3": 0.12, "anisotropy_energy_meV_per_magnetic_atom": 0.091, "easy_axis": "a", "hard_axis": "c", "direction_is_clear_of_the_k_point_error": true, "anisotropy_field_T": 0.79, "magnetic_hardness_parameter": 1.02, "bound_on_the_energy_product_kJ_per_m3": 28, "spin_magnetisation_T": 0.38, "orbital_moments_μB": {"spins along a": {"Cu": 0.017, "Mn": -0.003, "S1": -0.001, "S2": -0.002}, "spins along b": {"Cu": 0.016, "Mn": -0.003, "S1": -0.002, "S2": 0.0}}}, "ground_state": {"method": "r²SCAN", "program": "dft", "energy_above_hull_meV_per_atom": 48, "magnetic_order": "ferromagnetic"}, "notes_on_the_results": {"notes": ["Spin–orbit coupling is added to the collinear state by second variation. In r²SCAN the spin moments within atomic spheres are Cu −0.11, Mn 4.01, S1 −0.07 μB.", "The easiest direction is a. Spins along b cost 0.091 meV per magnetic atom more, and along c, the hardest, 0.153. The barrier between the first two is K = 0.118 MJ/m³, to within about 0.003 from the k-points and how they are summed.", "In meV per magnetic atom, the energy along b less that along a is made of +0.047 from spin–orbit coupling in second variation with smearing, +0.004 from removing the smearing and +0.040 from the dipolar fields between the atoms (without a sample's shape). Half the change in each element's spin–orbit energy is Ba −0.001, Cu +0.037, Mn +0.033, S −0.023. That splits what two elements cause together equally between them, and would add up to the first part if second order were exact.", "Orbital moments are means over a site's atoms, projected on orthogonalised (Löwdin) atomic orbitals, in second variation, and positive where parallel to the atom's spin.", "The dipolar part is summed over the spin density of the run without spin–orbit coupling. It leaves out each atom's field on itself, taking an atom to be all the points that lie nearest to it. With touching spheres as the atoms, it would be +0.038 meV per magnetic atom, in place of +0.040.", "In its projected form, r²SCAN sees the spin density only along the direction that is being tested, so a tilt of the spins away from that direction has no exchange field. Symmetry lets the spins cant when they lie along some of these directions. The projected form leaves out the energy of that canting, which can exceed the whole anisotropy, and reverse its sign.", "The finest k-mesh has 1,536 points. The directions' energies are summed on it by tetrahedra, which have no smearing but converge more slowly with the k-mesh. The density, the spin and orbital moments and the elements' shares have a Gaussian smearing of 0.1 eV. The PAW data and the cutoff, of 528 eV, are the defaults of the DFT code."]}, "run_times": {"this_property": ["r²SCAN single point (12 atoms, 192 k-points, spin-polarised): 43 s on 4 vCPUs (Intel Xeon).", "NumPy and SciPy, dipolar sum over the spin density: 9 s on 4 vCPUs (Intel Xeon).", "r²SCAN single point with force-theorem magnetic anisotropy, continued from the converged state, 2 runs (12 atoms, 192 k-points, spin-polarised): 2.2 min and 6.8 min (1,536-point k-mesh for the non-self-consistent bands) on 4 vCPUs (Intel Xeon).", "Together these used 40 vCPU-minutes."]}}